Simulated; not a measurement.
{"series": "The ions of RuF3X, in the gas", "what_changes": "the ligand X", "about": "These values are gathered from the members' own records, and the series may have further members that aren't given here. A pair of members is compared in the methods that have both. The methods disagree on it if two put it in opposite orders, each by more than any stated margin, and it's otherwise too close to tell if one is within that margin. Signs are counted likewise. A percentage is null where the mean size is within the margin. Agreement between methods doesn't show that they're right.", "quantities": [{"quantity": "the vertical ionisation energy, in eV", "methods_and_checks": ["Single points in PySCF, in a triple-zeta basis with diffuse functions (quadruple zeta for CCSD(T)), on ωB97X-D3(BJ) structures, with a shared spin–orbit shift and, unless the value is vertical, zero-point energy. A member may never have been made. The check that follows covers only the members that are marked as within it. On 24 measured vertical ionisation energies of transition metals' compounds (d⁰ and d¹⁰ halides and oxides, metallocenes and two carbonyls), ωB97M-V is off by a mean of 0.22 eV (2.3%), which passes the limit of 5% that was set beforehand, as do its trends."], "members": [{"member": "RuHF3 (X = H)", "note": "The methods disagree on the spin of RuHF3: the triplet is lower in PBE0-D3(BJ) and r²SCAN-D4, by up to 0.10 eV. The relaxed RuHF3 is taken as the singlet in every method.", "ωB97M-V": 10.9, "PBE0-D3(BJ)": 10.66, "r²SCAN-D4": 10.24, "B2GP-PLYP-D3(BJ)": 10.64, "CCSD(T)": 10.75}, {"member": "RuMeF3 (X = Me)", "note": "The singlet of RuMeF3 lies too close to its triplet to be sure of its spin.", "ωB97M-V": 10.31, "PBE0-D3(BJ)": 10.06, "r²SCAN-D4": 9.65, "B2GP-PLYP-D3(BJ)": 10.12, "CCSD(T)": 10.16}, {"member": "RuF4 (X = F)", "note": "CCSD(T) is unsure, since its triples move it by 1.17 eV for this value.", "ωB97M-V": 12.79, "PBE0-D3(BJ)": 12.56, "r²SCAN-D4": 11.94, "B2GP-PLYP-D3(BJ)": 12.2, "CCSD(T)": 12.56}, {"member": "RuF3Cl (X = Cl)", "note": "In ωB97M-V, RuF3Cl⁺ at the neutral's structure is a mixture of spins (⟨S²⟩ is 4.21, against 3.75 for a pure quartet), and no energy is corrected for that. In r²SCAN-D4 and CCSD(T), RuF3Cl⁺ at the neutral's structure slid away from the electronic state that it started in. Its own record has more doubts.", "ωB97M-V": 11.97, "PBE0-D3(BJ)": 11.79, "r²SCAN-D4": 11.32, "B2GP-PLYP-D3(BJ)": 12.08, "CCSD(T)": 12.02}, {"member": "RuF3(NH2) (X = NH2, amido)", "note": "In ωB97M-V, RuF3(NH2)⁺ at the neutral's structure is a mixture of spins (⟨S²⟩ is 4.41, against 3.75 for a pure quartet), and no energy is corrected for that. The singlet of RuF3(NH2) lies too close to its quintet to be sure of its spin. Its own record has more doubts.", "ωB97M-V": 10.44, "PBE0-D3(BJ)": 10.31, "r²SCAN-D4": 10.03, "B2GP-PLYP-D3(BJ)": 10.4, "CCSD(T)": 10.41}, {"member": "RuF3(OH) (X = OH, hydroxo)", "note": "In ωB97M-V, RuF3(OH)⁺ at the neutral's structure is a mixture of spins (⟨S²⟩ is 4.24, against 3.75 for a pure quartet), and no energy is corrected for that. The singlet of RuF3(OH) lies too close to its quintet to be sure of its spin.", "ωB97M-V": 11.86, "PBE0-D3(BJ)": 11.68, "r²SCAN-D4": 11.27, "B2GP-PLYP-D3(BJ)": 12.08, "CCSD(T)": 11.86}], "agreement": {"margin": 0.05, "all methods": {"on_each_member's_sign": {"agree": 6, "disagree": 0}, "on_each_pair's_order": {"agree": 14, "disagree": 0, "too_close_to_tell": 1}}, "PBE0-D3(BJ) against ωB97M-V": {"on_each_member's_sign": {"agree": 6, "disagree": 0}, "on_each_pair's_order": {"agree": 15, "disagree": 0}, "mean_difference": -0.202, "mean_absolute_difference_as_percent_of_the_mean_size": 1.8, "mean_absolute_difference_in_changes_between_members_as_percent_of_their_mean_size": 4.6}, "r²SCAN-D4 against ωB97M-V": {"on_each_member's_sign": {"agree": 6, "disagree": 0}, "on_each_pair's_order": {"agree": 14, "disagree": 0, "too_close_to_tell": 1}, "mean_difference": -0.637, "mean_absolute_difference_as_percent_of_the_mean_size": 5.6, "mean_absolute_difference_in_changes_between_members_as_percent_of_their_mean_size": 13.5}, "B2GP-PLYP-D3(BJ) against ωB97M-V": {"on_each_member's_sign": {"agree": 6, "disagree": 0}, "on_each_pair's_order": {"agree": 14, "disagree": 0, "too_close_to_tell": 1}, "mean_difference": -0.125, "mean_absolute_difference_as_percent_of_the_mean_size": 2.1, "mean_absolute_difference_in_changes_between_members_as_percent_of_their_mean_size": 29.6}, "CCSD(T) against ωB97M-V": {"on_each_member's_sign": {"agree": 6, "disagree": 0}, "on_each_pair's_order": {"agree": 15, "disagree": 0}, "mean_difference": -0.085, "mean_absolute_difference_as_percent_of_the_mean_size": 0.9, "mean_absolute_difference_in_changes_between_members_as_percent_of_their_mean_size": 11.0}}}, {"quantity": "the adiabatic ionisation energy, in eV", "methods_and_checks": ["Single points in PySCF, in a triple-zeta basis with diffuse functions (quadruple zeta for CCSD(T)), on ωB97X-D3(BJ) structures, with a shared spin–orbit shift and, unless the value is vertical, zero-point energy. A member may never have been made. Each ion has the lowest form that any start reached. Other isomers weren't searched for, and may lie lower. The check that follows covers only the members that are marked as within it. On 23 measured adiabatic ionisation energies of transition metals' compounds (small oxides, carbonyls, Cp compounds and three monofluorides), ωB97M-V is off by a mean of 0.22 eV (2.9%), which passes the limit of 5% that was set beforehand, as do its trends."], "members": [{"member": "RuHF3 (X = H)", "note": "The methods disagree on the spin of RuHF3: the triplet is lower in PBE0-D3(BJ) and r²SCAN-D4, by up to 0.10 eV. The relaxed RuHF3 is taken as the singlet in every method.", "ωB97M-V": 10.63, "PBE0-D3(BJ)": 10.39, "r²SCAN-D4": 10.06, "B2GP-PLYP-D3(BJ)": 10.41, "CCSD(T)": 10.53}, {"member": "RuMeF3 (X = Me)", "note": "RuMeF3⁺ has 1 stretched or broken Ru–C bond (3.20 Å) and 1 new C–F contact at a bonding distance (1.48 Å). So this value isn't comparable with an intact ion's. The methods disagree on the spin of RuMeF3⁺: the quartet is lower in PBE0-D3(BJ) and r²SCAN-D4, by up to 0.61 eV. The relaxed RuMeF3⁺ is taken as the doublet in every method. In r²SCAN-D4 the adiabatic ionisation energy is above the vertical one, by up to 0.49 eV in electronic energy, which a method's own lowest structures and states couldn't give. These are single points on ωB97X-D3(BJ)'s, so at least one of the two values is poor there. Its own record has more doubts.", "ωB97M-V": 9.72, "PBE0-D3(BJ)": 9.93, "r²SCAN-D4": 10.19, "B2GP-PLYP-D3(BJ)": 10.0, "CCSD(T)": 9.98}, {"member": "RuF4 (X = F)", "note": "The methods disagree on the spin of RuF4⁺: the quartet is lower in r²SCAN-D4, by up to 0.04 eV. The relaxed RuF4⁺ is taken as the doublet in every method.", "ωB97M-V": 11.58, "PBE0-D3(BJ)": 11.61, "r²SCAN-D4": 11.4, "B2GP-PLYP-D3(BJ)": 11.53, "CCSD(T)": 11.76}, {"member": "RuF3Cl (X = Cl)", "note": "The methods disagree on the spin of RuF3Cl⁺: the quartet is lower in r²SCAN-D4, by up to 0.03 eV. The relaxed RuF3Cl⁺ is taken as the doublet in every method. The singlet of RuF3Cl lies too close to its quintet to be sure of its spin.", "ωB97M-V": 10.82, "PBE0-D3(BJ)": 10.83, "r²SCAN-D4": 10.64, "B2GP-PLYP-D3(BJ)": 10.65, "CCSD(T)": 10.91}, {"member": "RuF3(NH2) (X = NH2, amido)", "note": "The singlet of RuF3(NH2) lies too close to its quintet to be sure of its spin. The triplet of RuF3(NH2) lies too close to its quintet to be sure of its spin.", "ωB97M-V": 9.64, "PBE0-D3(BJ)": 9.64, "r²SCAN-D4": 9.44, "B2GP-PLYP-D3(BJ)": 9.33, "CCSD(T)": 9.63}, {"member": "RuF3(OH) (X = OH, hydroxo)", "note": "The singlet of RuF3(OH) lies too close to its quintet to be sure of its spin.", "ωB97M-V": 10.54, "PBE0-D3(BJ)": 10.55, "r²SCAN-D4": 10.34, "B2GP-PLYP-D3(BJ)": 10.39, "CCSD(T)": 10.61}], "agreement": {"margin": 0.05, "all methods": {"on_each_member's_sign": {"agree": 6, "disagree": 0}, "on_each_pair's_order": {"agree": 13, "disagree": 2}}, "PBE0-D3(BJ) against ωB97M-V": {"on_each_member's_sign": {"agree": 6, "disagree": 0}, "on_each_pair's_order": {"agree": 14, "disagree": 1}, "mean_difference": 0.00333, "mean_absolute_difference_as_percent_of_the_mean_size": 0.8, "mean_absolute_difference_in_changes_between_members_as_percent_of_their_mean_size": 17.9}, "r²SCAN-D4 against ωB97M-V": {"on_each_member's_sign": {"agree": 6, "disagree": 0}, "on_each_pair's_order": {"agree": 13, "disagree": 2}, "mean_difference": -0.143, "mean_absolute_difference_as_percent_of_the_mean_size": 2.9, "mean_absolute_difference_in_changes_between_members_as_percent_of_their_mean_size": 40.3}, "B2GP-PLYP-D3(BJ) against ωB97M-V": {"on_each_member's_sign": {"agree": 6, "disagree": 0}, "on_each_pair's_order": {"agree": 14, "disagree": 0, "too_close_to_tell": 1}, "mean_difference": -0.103, "mean_absolute_difference_as_percent_of_the_mean_size": 1.9, "mean_absolute_difference_in_changes_between_members_as_percent_of_their_mean_size": 26.6}, "CCSD(T) against ωB97M-V": {"on_each_member's_sign": {"agree": 6, "disagree": 0}, "on_each_pair's_order": {"agree": 14, "disagree": 1}, "mean_difference": 0.0817, "mean_absolute_difference_as_percent_of_the_mean_size": 1.1, "mean_absolute_difference_in_changes_between_members_as_percent_of_their_mean_size": 18.3}}}, {"quantity": "the adiabatic electron affinity, in eV", "methods_and_checks": ["Single points in PySCF, in a triple-zeta basis with diffuse functions (quadruple zeta for CCSD(T)), on ωB97X-D3(BJ) structures, with a shared spin–orbit shift and, unless the value is vertical, zero-point energy. A member may never have been made. Each ion has the lowest form that any start reached. Other isomers weren't searched for, and may lie lower. The check that follows covers only the members that are marked as within it. On 36 measured adiabatic electron affinities of transition metals' compounds (mostly oxides and carbonyls, with only two halides), ωB97M-V is off by a mean of 0.20 eV (9.8%), which passes the limit of 12% that was set beforehand, as do its trends."], "members": [{"member": "RuHF3 (X = H)", "note": "The methods disagree on the spin of RuHF3: the triplet is lower in PBE0-D3(BJ) and r²SCAN-D4, by up to 0.10 eV. The relaxed RuHF3 is taken as the singlet in every method.", "ωB97M-V": 3.15, "PBE0-D3(BJ)": 3.17, "r²SCAN-D4": 3.18, "B2GP-PLYP-D3(BJ)": 3.19, "CCSD(T)": 3.28}, {"member": "RuMeF3 (X = Me)", "note": "The singlet of RuMeF3 lies too close to its triplet to be sure of its spin.", "ωB97M-V": 3.17, "PBE0-D3(BJ)": 3.03, "r²SCAN-D4": 2.96, "B2GP-PLYP-D3(BJ)": 3.16, "CCSD(T)": 3.25}, {"member": "RuF4 (X = F)", "ωB97M-V": 4.58, "PBE0-D3(BJ)": 4.25, "r²SCAN-D4": 4.03, "B2GP-PLYP-D3(BJ)": 4.43, "CCSD(T)": 4.5}, {"member": "RuF3Cl (X = Cl)", "note": "The singlet of RuF3Cl lies too close to its quintet to be sure of its spin.", "ωB97M-V": 4.67, "PBE0-D3(BJ)": 4.34, "r²SCAN-D4": 4.11, "B2GP-PLYP-D3(BJ)": 4.48, "CCSD(T)": 4.58}, {"member": "RuF3(NH2) (X = NH2, amido)", "note": "The singlet of RuF3(NH2) lies too close to its quintet to be sure of its spin. The triplet of RuF3(NH2) lies too close to its quintet to be sure of its spin.", "ωB97M-V": 3.61, "PBE0-D3(BJ)": 3.28, "r²SCAN-D4": 3.12, "B2GP-PLYP-D3(BJ)": 3.54, "CCSD(T)": 3.56}, {"member": "RuF3(OH) (X = OH, hydroxo)", "note": "The singlet of RuF3(OH) lies too close to its quintet to be sure of its spin.", "ωB97M-V": 4.14, "PBE0-D3(BJ)": 3.81, "r²SCAN-D4": 3.61, "B2GP-PLYP-D3(BJ)": 3.97, "CCSD(T)": 4.07}], "agreement": {"margin": 0.05, "all methods": {"on_each_member's_sign": {"agree": 6, "disagree": 0}, "on_each_pair's_order": {"agree": 12, "disagree": 1, "too_close_to_tell": 2}}, "PBE0-D3(BJ) against ωB97M-V": {"on_each_member's_sign": {"agree": 6, "disagree": 0}, "on_each_pair's_order": {"agree": 14, "disagree": 0, "too_close_to_tell": 1}, "mean_difference": -0.24, "mean_absolute_difference_as_percent_of_the_mean_size": 6.3, "mean_absolute_difference_in_changes_between_members_as_percent_of_their_mean_size": 18.8}, "r²SCAN-D4 against ωB97M-V": {"on_each_member's_sign": {"agree": 6, "disagree": 0}, "on_each_pair's_order": {"agree": 13, "disagree": 1, "too_close_to_tell": 1}, "mean_difference": -0.385, "mean_absolute_difference_as_percent_of_the_mean_size": 10.2, "mean_absolute_difference_in_changes_between_members_as_percent_of_their_mean_size": 32.4}, "B2GP-PLYP-D3(BJ) against ωB97M-V": {"on_each_member's_sign": {"agree": 6, "disagree": 0}, "on_each_pair's_order": {"agree": 13, "disagree": 0, "too_close_to_tell": 2}, "mean_difference": -0.0917, "mean_absolute_difference_as_percent_of_the_mean_size": 2.7, "mean_absolute_difference_in_changes_between_members_as_percent_of_their_mean_size": 13.8}, "CCSD(T) against ωB97M-V": {"on_each_member's_sign": {"agree": 6, "disagree": 0}, "on_each_pair's_order": {"agree": 14, "disagree": 0, "too_close_to_tell": 1}, "mean_difference": -0.0133, "mean_absolute_difference_as_percent_of_the_mean_size": 2.1, "mean_absolute_difference_in_changes_between_members_as_percent_of_their_mean_size": 12.9}}}, {"quantity": "the peak of the total cross section for ionisation by electrons, in Å²", "methods_and_checks": ["The binary-encounter-Bethe (BEB) model, on PySCF's Hartree–Fock orbitals with its threshold moved to DFT's ionisation energy, or on G₀W₀'s levels from ωB97X-D3(BJ). Both have core potentials beyond Ne. On 1 measured peak cross section of a transition metal's compound, BEB on Hartree–Fock's levels is off by 0.30 Å² (2.0%), but that is too few to judge."], "members": [{"member": "RuHF3 (X = H)", "note": "The methods disagree on the spin of RuHF3: the triplet is lower in PBE0-D3(BJ) and r²SCAN-D4, by up to 0.10 eV. The relaxed RuHF3 is taken as the singlet in every method.", "BEB on Hartree–Fock's levels": 7.65, "BEB on G₀W₀'s levels": 9.04}, {"member": "RuMeF3 (X = Me)", "note": "The singlet of RuMeF3 lies too close to its triplet to be sure of its spin.", "BEB on Hartree–Fock's levels": 9.37, "BEB on G₀W₀'s levels": 11.8}, {"member": "RuF4 (X = F)", "BEB on Hartree–Fock's levels": 7.64, "BEB on G₀W₀'s levels": 9.33}, {"member": "RuF3Cl (X = Cl)", "note": "The singlet of RuF3Cl lies too close to its quintet to be sure of its spin.", "BEB on Hartree–Fock's levels": 8.96, "BEB on G₀W₀'s levels": 11.2}, {"member": "RuF3(NH2) (X = NH2, amido)", "note": "The singlet of RuF3(NH2) lies too close to its quintet to be sure of its spin. The triplet of RuF3(NH2) lies too close to its quintet to be sure of its spin.", "BEB on Hartree–Fock's levels": 9.28, "BEB on G₀W₀'s levels": 11.3}, {"member": "RuF3(OH) (X = OH, hydroxo)", "note": "The singlet of RuF3(OH) lies too close to its quintet to be sure of its spin.", "BEB on Hartree–Fock's levels": 8.04, "BEB on G₀W₀'s levels": 10.3}], "agreement": {"BEB on G₀W₀'s levels against BEB on Hartree–Fock's levels": {"on_each_member's_sign": {"agree": 6, "disagree": 0}, "on_each_pair's_order": {"agree": 14, "disagree": 1}, "mean_difference": 2.01, "mean_absolute_difference_as_percent_of_the_mean_size": 23.6, "mean_absolute_difference_in_changes_between_members_as_percent_of_their_mean_size": 49.3}}}, {"quantity": "the mean static electronic polarisability, in Å³", "methods_and_checks": ["ωB97M-V without its VV10 term, in PySCF, with all electrons in x2c-TZVPPall and diffuse functions. The polarisability is the electronic part alone, from the dipole in small static fields. The check that follows covers only the members that are marked as within it. On 16 measured polarisabilities (of hydrides, halides, three metallocenes and OsO4), ωB97M-V is off by a mean of 0.31 Å³ (3.6%), which passes the limit of 6% that was set beforehand, as do its trends."], "members": [{"member": "RuHF3 (X = H)", "note": "The methods disagree on the spin of RuHF3: the triplet is lower in PBE0-D3(BJ) and r²SCAN-D4, by up to 0.10 eV. The relaxed RuHF3 is taken as the singlet in every method.", "ωB97M-V": 5.56}, {"member": "RuMeF3 (X = Me)", "note": "The singlet of RuMeF3 lies too close to its triplet to be sure of its spin.", "ωB97M-V": 7.79}, {"member": "RuF4 (X = F)", "ωB97M-V": 6.09}, {"member": "RuF3Cl (X = Cl)", "note": "The singlet of RuF3Cl lies too close to its quintet to be sure of its spin.", "ωB97M-V": 8.5}, {"member": "RuF3(NH2) (X = NH2, amido)", "note": "The singlet of RuF3(NH2) lies too close to its quintet to be sure of its spin. The triplet of RuF3(NH2) lies too close to its quintet to be sure of its spin.", "ωB97M-V": 8.26}, {"member": "RuF3(OH) (X = OH, hydroxo)", "note": "The singlet of RuF3(OH) lies too close to its quintet to be sure of its spin.", "ωB97M-V": 7.01}]}]}